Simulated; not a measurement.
{"formula": "MgZrO3", "space_group": "R3c", "property": "shifts of the vibrations at Γ with pressure", "method": {"name": "harmonic modes at Γ, from force constants by perturbation theory in r²SCAN, in cells with 2% less and more volume, with the shape and atoms relaxed", "program": "The DFT code, with our own scripts for the modes and their slopes", "known_error": "In our tests on 14 insulators without moments, half of 62 measured slopes, all under 10 cm⁻¹ per GPa, were met within 0.4, and nine in ten within 1.1."}, "notes": ["A Grüneisen parameter is −d ln ν/d ln V, and a slope is that times the frequency over the bulk modulus, both at zero pressure and 0 K.", "Polar modes are taken at their transverse frequencies.", "In our tests, two codes' Grüneisen parameters differed by up to 0.15 for lines above 170 cm⁻¹, and mostly by up to 0.4 for those from 90 to 150, and none under 90 was compared.", "The remaining notes are on the crystal's structure and ground state.", "The gap in r²SCAN is typically 20 to 30% too narrow, by our tests."], "caution": "The crystal's structure or ground state is in some doubt; see the notes after the results.", "values": {"highest_mode_slope_cm-1_per_GPa": 3.3, "highest_mode_gruneisen_parameter": 0.71, "least_gruneisen_parameter_of_modes_from_50_cm-1": 0.71, "modes": [{"frequency_cm-1": 199, "symmetry": "A2", "allowed_in": "neither Raman nor infrared", "gruneisen_parameter": 1.55, "slope_cm-1_per_GPa": 1.9, "kinetic_energy_and_motion": "Zr 63%, Mg 34%"}, {"frequency_cm-1": 220, "symmetry": "E", "allowed_in": "Raman and infrared", "gruneisen_parameter": 1.08, "slope_cm-1_per_GPa": 1.5, "kinetic_energy_and_motion": "Zr 78%, O 16%"}, {"frequency_cm-1": 248, "symmetry": "A1", "allowed_in": "Raman and infrared", "gruneisen_parameter": 0.96, "slope_cm-1_per_GPa": 1.5, "kinetic_energy_and_motion": "O 47%, Zr 42%"}, {"frequency_cm-1": 255, "symmetry": "E", "allowed_in": "Raman and infrared", "gruneisen_parameter": 2.51, "slope_cm-1_per_GPa": 4.0, "kinetic_energy_and_motion": "O 67%, Mg 23%; stretches Mg–O"}, {"frequency_cm-1": 297, "symmetry": "E", "allowed_in": "Raman and infrared", "gruneisen_parameter": 1.44, "slope_cm-1_per_GPa": 2.7, "kinetic_energy_and_motion": "O 78%"}, {"frequency_cm-1": 306, "symmetry": "A1", "allowed_in": "Raman and infrared", "gruneisen_parameter": 2.33, "slope_cm-1_per_GPa": 4.5, "kinetic_energy_and_motion": "Mg 70%, O 29%; stretches Mg–O"}, {"frequency_cm-1": 309, "symmetry": "E", "allowed_in": "Raman and infrared", "gruneisen_parameter": 0.97, "slope_cm-1_per_GPa": 1.9, "kinetic_energy_and_motion": "O 49%, Mg 27%, Zr 24%"}, {"frequency_cm-1": 341, "symmetry": "A2", "allowed_in": "neither Raman nor infrared", "gruneisen_parameter": 1.64, "slope_cm-1_per_GPa": 3.5, "kinetic_energy_and_motion": "Mg 48%, O 35%, Zr 17%; stretches Mg–O"}, {"frequency_cm-1": 362, "symmetry": "E", "allowed_in": "Raman and infrared", "gruneisen_parameter": 1.83, "slope_cm-1_per_GPa": 4.1, "kinetic_energy_and_motion": "Mg 63%, O 31%; stretches Mg–O"}, {"frequency_cm-1": 401, "symmetry": "E", "allowed_in": "Raman and infrared", "gruneisen_parameter": 2.5, "slope_cm-1_per_GPa": 6.3, "kinetic_energy_and_motion": "Mg 54%, O 45%; stretches Mg–O"}, {"frequency_cm-1": 421, "symmetry": "A2", "allowed_in": "neither Raman nor infrared", "gruneisen_parameter": 0.91, "slope_cm-1_per_GPa": 2.4, "kinetic_energy_and_motion": "O 67%, Zr 19%"}, {"frequency_cm-1": 434, "symmetry": "E", "allowed_in": "Raman and infrared", "gruneisen_parameter": 1.17, "slope_cm-1_per_GPa": 3.2, "kinetic_energy_and_motion": "O 96%; stretches Zr–O"}, {"frequency_cm-1": 451, "symmetry": "A1", "allowed_in": "Raman and infrared", "gruneisen_parameter": 2.02, "slope_cm-1_per_GPa": 5.7, "kinetic_energy_and_motion": "O 98%; stretches Mg–O"}, {"frequency_cm-1": 510, "symmetry": "A1", "allowed_in": "Raman and infrared", "gruneisen_parameter": 1.19, "slope_cm-1_per_GPa": 3.8, "kinetic_energy_and_motion": "O 98%; stretches Zr–O"}, {"frequency_cm-1": 513, "symmetry": "A2", "allowed_in": "neither Raman nor infrared", "gruneisen_parameter": 1.53, "slope_cm-1_per_GPa": 4.9, "kinetic_energy_and_motion": "O 95%; stretches Mg–O"}, {"frequency_cm-1": 544, "symmetry": "E", "allowed_in": "Raman and infrared", "gruneisen_parameter": 1.29, "slope_cm-1_per_GPa": 4.4, "kinetic_energy_and_motion": "O 94%; stretches Zr–O"}, {"frequency_cm-1": 569, "symmetry": "E", "allowed_in": "Raman and infrared", "gruneisen_parameter": 1.5, "slope_cm-1_per_GPa": 5.3, "kinetic_energy_and_motion": "O 96%; stretches Zr–O"}, {"frequency_cm-1": 739, "symmetry": "A2", "allowed_in": "neither Raman nor infrared", "gruneisen_parameter": 0.71, "slope_cm-1_per_GPa": 3.3, "kinetic_energy_and_motion": "O 100%; stretches Zr–O"}], "bulk_modulus_GPa": 160, "percent_change_of_axes_for_1_percent_of_volume": {"a": 0.28, "c": 0.43}}, "structure": {"cell": {"a": 5.288, "c": 14.237}, "sites": [["Mg", "6a", 0, 0, 0], ["Zr", "6a", 0, 0, 0.2119], ["O", "18b", 0.0326, 0.3642, 0.2724]], "relaxed_in": "r²SCAN", "starting_structure": "a calculated one from the Alexandria database"}, "ground_state": {"method": "r²SCAN", "program": "dft", "energy_above_hull_meV_per_atom": 48, "magnetic_order": "none"}, "notes_on_the_results": {"notes": ["A separate calculation of its harmonic spectrum, by frozen waves, found no imaginary mode at its own wavevectors.", "The remaining notes are on the crystal's structure and ground state.", "Learned potentials relaxed some other structures of this formula and put them higher, and DFT didn't calculate them, so one may still be lower."]}, "run_times": {"this_property": ["r²SCAN relaxation in a fixed cell, 5 runs (10 atoms, 7×7×7 k-mesh): from 7 s (1 step) to 12 s (4 steps) on 16 vCPUs (AMD EPYC), summing to 46 s.", "r²SCAN DFPT Γ-point phonons with their ground state, 3 runs (10 atoms, 108 k-points): 10 to 15 s each on 16 vCPUs, summing to 36 s.", "Together these used 22 vCPU-minutes."]}}